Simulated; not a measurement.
{"property": "adsorption energy beyond DFT", "adsorbate": "N", "adsorbate_name": "nitrogen atom", "adsorbate_formula": "N", "surface": "bare Mo(110)", "series": ["Adsorption of single atoms on bare Mo(110), changing the element", "Adsorption of NHx on bare Mo(110), changing the number of H", "Adsorption of N on the close-packed faces of bare metals, changing the metal", "Adsorption of N on the metals, nitrides and oxides that meet in selective deposition, changing the surface"], "definition": "The energy of the slab with one adsorbate, less those of the relaxed clean slab and the free adsorbate, so that a negative one means binding. It has no zero-point, thermal or spin–orbit term.", "slab": "The slab was cut from the bulk crystal, with 4 atomic layers. The lowest 2 are held at the bulk's places. Its cell has 64 Mo, and one adsorbate on one side, which is 0.89 per nm².", "structures": "A value beyond DFT is from single points on r²SCAN+rVV10's lattice and structures, and not at its own minimum. The structure with the adsorbate is the lowest found in which it stays whole, from poses that learned potentials proposed. It is bonded to 3 Mo of the surface, in a hollow with no atom of the next layer beneath it.", "methods": {"RPA": "Exact exchange and the RPA's correlation on PBEsol's orbitals, with PAW, cutoffs of 570 eV for the orbitals and 200 eV for the response, and the DFT code's own corrections for that cutoff and for the mesh. It takes the whole slab, without spin, in a cell 20 Å high, with a shifted 2×2 mesh, and the free adsorbate in a box, spin-polarised, with 3 unpaired electrons. The slab has Fermi–Dirac smearing of 0.1 eV.", "the functionals": "Plane-wave PAW DFT, with a dipole correction and Gaussian smearing of 0.2 eV, extrapolated to none. r²SCAN+rVV10 relaxed the slabs at a cutoff of 570 eV with a Γ-centred 3×3 mesh. rev-vdW-DF2, vdW-DF2 and RPBE each relaxed the lowest structure and its references again, with no search of its own (so a looser form may be lower in it) and with the slab scaled to its own lattice, at 510 eV (570 for vdW-DF2). The free adsorbate is in a box, at Γ with 0.01 eV of smearing. The DFT code's cutoffs are the middle of a smooth edge, and its single points have its search for lower electronic states. The slab's runs have no spin, and that with the adsorbate was tested for a magnetic state."}, "known_errors": {"beyond DFT": "This sort of face and adsorbate is unchecked against measurements. Against 14 measured energies of H, O, I, CH₃, CO and NO on late transition metals, RPA erred by 0.12 eV (6%) on average, which met our marks; r²SCAN+rVV10 erred by 0.54 eV (27%) in the same cases. In tests of convergence alone, a finer mesh or a higher response cutoff moved the RPA by 0.01 eV (1%) on average.", "the functionals": "Against 21 measured energies of atoms, CH₃, CO and NO on late transition metals, most at a higher coverage than ours, r²SCAN+rVV10 failed our check. It missed them by 0.55 eV on average (23% of their mean), always binding too strongly, and changes between like cases by 0.14 eV (38%). The other methods' errors in the energies were 20% in rev-vdW-DF2, 8% in vdW-DF2 and 8% in RPBE. For CO and NO alone r²SCAN+rVV10's error was 51%, and it put CO on another site on 4 of 5 metals where it is measured on top. Against the RPA on its own structures, on Cu, Ru, Mo and TiN, r²SCAN+rVV10 bound molecules more strongly by 0.42 eV on average (44%, in 38 cases), and atoms and radicals by 0.45 eV (12%, in 17). rev-vdW-DF2 did so by 21% and 13%. In 70 random cases, two searches that were at least as thorough as this one differed by over 0.05 eV in five (by up to 1.2 eV, or about 50%), and in a sixth only one of them found a minimum with the molecule whole. So a lower structure is missed in a few per cent or more. In 25 cases, 1.3 to 2 times the area moved the energy by 0.02 eV on average (1%), and 0.19 at most. On ten metallic faces two more held layers moved CO's and O's energies by 0.06 eV on average (2%), and by 0.13 at most."}, "adsorption_energy_eV": {"RPA": -6.34, "r²SCAN+rVV10": -6.75, "rev-vdW-DF2": -6.96, "vdW-DF2": -6.57, "RPBE": -6.49}, "agreement": "All the methods agree on the sign.", "structure": {"about": "In Å, from the slab's nearest atom, with z along the outward normal.", "cell_ang": [[10.891, 0.0, 0.0], [-3.63, 10.268, 0.0], [0.0, 0.0, 24.0]], "adsorbate": ["N 0.47 1.57 1.06"], "nearest_atoms_of_the_slab": ["Mo 0.00 0.00 0.00", "Mo 1.79 2.54 0.00", "Mo -0.99 2.60 -0.01", "Mo 2.81 -0.08 -0.06", "Mo 0.90 1.27 -2.21", "Mo -2.73 -0.02 -0.09", "Mo 0.90 5.12 -0.09", "Mo -1.82 1.26 -2.19", "Mo 0.00 3.83 -2.19", "Mo 0.90 -2.58 -0.07"]}, "run_times": ["the RPA on PBEsol's orbitals, in the DFT code, 2 runs (64 to 65 atoms): 146 to 153 s each on one H200.", "the RPA on PBEsol's orbitals, for the free adsorbate, in the DFT code (1 atoms): 12 s on one H200."]}